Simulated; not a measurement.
{"formula": "Pd2InSb", "space_group": "P-6m2", "property": "electric field gradients and quadrupole couplings", "method": {"name": "r²SCAN", "program": "our DFT code", "known_error": "In our tests on 74 crystals, 83 quadrupole couplings of various elements lay typically 10% from the measured ones, and within 25% four times in five, though small ones can be far off."}, "notes": ["The gradients are for atoms at rest. Vzz is the tensor's principal value of largest size. A coupling is the size of eQVzz/h, for the isotope's tabulated quadrupole moment Q (Stone, IAEA, INDC(NDS)-0833, 2021).", "Spin–orbit coupling is left out, which can move the gradients at and beside In and Sb. In our tests it moved some heavy elements' by next to nothing, and Bi's in Bi₂Se₃ by over half.", "The gradient at Pd is what is left of large parts that cancel. In our repeats of gradients over 0.3 × 10²¹ V/m² that passed our other checks, our DFT code's and VASP's sizes differed by over a quarter at 3 of 36 sites of Pd and 12 of 55 of Pt."], "caution": "Some of these results are doubtful; see the notes after them.", "values": {"sites": {"Pd": {"Vzz_1e21_V_per_m2": -7.44, "asymmetry": 0.0, "isotope": "105Pd", "quadrupole_coupling_size_MHz": 119, "highest_NQR_line_MHz": 35.6}, "In": {"Vzz_1e21_V_per_m2": 8.71, "asymmetry": 0.0, "isotope": "115In", "quadrupole_coupling_size_MHz": 163, "highest_NQR_line_MHz": 27.1}, "Sb": {"Vzz_1e21_V_per_m2": 4.0, "asymmetry": 0.0, "Vzz_axis": "along c", "isotope": "121Sb", "quadrupole_coupling_size_MHz": 52.5, "highest_NQR_line_MHz": 15.8}}}, "structure": {"cell": {"a": 4.095, "c": 5.567}, "sites": [["Pd", "2g", 0, 0, 0.2537], ["In", "1c", "1/3", "2/3", 0], ["Sb", "1f", "2/3", "1/3", 0.5]], "relaxed_in": "r²SCAN", "starting_structure": "a calculated one, made by putting other elements into a structure from the Materials Project or the Crystallography Open Database and relaxing it with the learned potential PET-OMat"}, "ground_state": {"method": "r²SCAN", "program": "our DFT code", "energy_above_hull_meV_per_atom": 32, "magnetic_order": "none"}, "notes_on_the_results": {"notes": ["By Löwdin's projections, Sb's p orbital along the axis of Vzz holds 1.04 electrons, and the two across it 1.09 each on average. These counts move charge from anions to cations, so they compare only between sites with like neighbours, and to about 0.03 electron. In our tests an imbalance of under 0.2 electron followed the gradient poorly.", "At Pd and In, a coarser mesh of k-points may change the gradient by up to a quarter, or by 0.04 × 10²¹ V/m² where it is small.", "The remaining notes are on the crystal's structure and ground state.", "Another structure of this formula, one from Alexandria in space group P2_1/c, lies 26 meV per atom below the crystal."]}, "run_times": {"this_property": ["Our DFT code, r²SCAN single point with electric field gradients (4 atoms, 14,580 k-points): 17 s on 16 vCPUs (AMD EPYC).", "Our DFT code, r²SCAN single point with electric field gradients (4 atoms, 6,000 k-points): 30 s on 4 vCPUs (AMD EPYC).", "Our DFT code, r²SCAN single point (4 atoms, 3,072 k-points): 28 s on 4 vCPUs (AMD EPYC).", "Together these used 8.4 vCPU-minutes."]}}